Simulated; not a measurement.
{"material": "amorphous SiO₂/largely crystalline HfO₂ with an oxide layer of Ge, at 10.9×10¹⁴ cations/cm²", "family": "thinner and thicker dipole layers between amorphous silica and largely crystalline hafnia", "design": {"dopant": "Ge", "codopant": null, "share": 50, "cations": 12}, "added_cations_1e14_per_cm2": {"Ge": 10.88}, "method": "Learned potentials made this structure. NEP89 quenched the two films, and PET-MAD relaxed them, and then, with every mass set to 25 u, melted the middle of the stack at 5000 K, held it at 3200 K for 4.5 ps, cooled it to 1400 K in 9 ps and then to 100 K, and relaxed it. r²SCAN at 500 eV (PAW, Γ point, dipole correction) then relaxed it for up to 12 steps, towards 0.12 eV/Å. Atoms tagged 0 stayed where the potentials put them, and those tagged 2 moved as one body. The undoped stacks' and crystalline oxides' values were calculated beforehand in the DFT code, with the same PAW files. A threshold shift is the vacuum step of a blank, which is the same stack with a layer of HfO₂, less this stack's. The blank's layer has as many cations as this one. What HSE06 adds to the blank is taken from a blank with eight. No cell was tested for whether bonds still join the silica to the hafnia.", "check_against_measurements": "At this dose the method failed its check. With La, Al and Y, mean shifts from the blank were 0.37 V off, where predicting no shift gives 0.29, though the three came out in the measured order. From the stack with no layer, which wasn't the check's zero, they were 0.20 V off. The measured values were interpolated or scaled from other doses, and the other elements and quantities are unchecked at this one. No measured shift was compared for Ge.", "limits": "There is no silicon channel, gate metal or fixed charge, and the layer was put at the interface by hand. The potentials have no explicit long-range electrostatics. PET-MAD's energies favour large dipoles more than r²SCAN's do, so it probably exaggerates differences between layers. The slab's free faces can set its gap. The melt's height is fixed by an assumed volume for each oxide, which the added thickness mostly repeats.", "note": "This is one small glass. Its step scatters from glass to glass by 0.6 to 1.2 V, depending on the layer, so only the mean of many is a prediction. A state's shares are as the DFT code divides it among the atoms, and another division would give other shares.", "zero_of_the_shifts": "The blank only adds HfO₂ to HfO₂, which should shift nothing, yet its vacuum step lies 0.41 ± 0.05 V from that of the stack with no layer, for an unknown cause. So the zero of these shifts is unsure by about that much, and those from the blank were mostly more negative than the measured ones. This layer's mean shift is negative from the blank and positive from the stack with no layer, so the calculation doesn't show which way it moves a threshold.", "threshold_shift_of_all_cells_V": {"mean": -0.323, "standard_error": 0.074, "cells": 127, "mean_from_the_stack_with_no_layer": 0.088}, "r2SCAN": {"vacuum_step_hafnia_less_silica_eV": -1.437, "slab_gap_eV": 3.028, "highest_filled_state_shares": {"O": 0.92, "Si": 0.08, "Hf": 0.0, "Ge": 0.0}, "lowest_empty_state_shares": {"O": 0.58, "Si": 0.02, "Hf": 0.09, "Ge": 0.32}, "threshold_shift_V": -0.319, "largest_force_left_eV_per_angstrom": 0.086, "dopants": {"Ge": {"effective_coordination_number": 4.09, "oxygen_bond_angstrom": 1.775, "share_of_its_oxygens_on_Si": 0.23, "share_of_its_oxygens_on_Hf": 0.46}}, "Si_O_Si_bridges": 43, "oxygens_on_one_Si": 9, "O_O_bonds": 0}, "structure_from_the_learned_potentials": {"cell_angstrom": [10.5, 10.5, 30.0], "elements": "O Si O Si O O O O O O Si O Si O O O O Si O Si O O O Si O O Si O O O O Si Si Si O O Si O Si O O O O O O O Si Si Si O Si O Si Si O Si O O O O Si O Si Si O O O O O O Si O O Hf O O Hf Hf Hf Hf O Hf O O Hf O Hf Hf Hf Hf O Hf O O O Hf O O Hf Hf O O O O O O O O O O O Hf Hf O O O O O Hf O Hf Hf O Hf Hf O O O Hf O O O O O O O Hf O O O O O O O O O Ge O O O Ge Ge O O O O O Ge O Ge O Ge O O Ge Ge O O O O O O Ge Ge O Ge O Ge O O", "tags": "011100111010010010100100011001100000111000110001110100000111101111111011211212222112122221111221122112222122121211212221211211122221121111121211111111111111111111111111111111111111", "positions_angstrom": [[3.092, 1.121, 7.461], [9.935, 8.469, 11.636], [5.298, 6.051, 9.656], [6.969, 8.674, 11.118], [2.183, 6.984, 5.669], [3.866, 6.94, 7.71], [1.349, 2.188, 9.442], [10.394, 8.069, 10.085], [2.771, 1.532, 11.512], [9.058, 6.115, 8.379], [3.252, 0.154, 10.82], [5.565, 9.463, 7.302], [1.804, 0.98, 8.426], [0.142, 5.56, 10.286], [3.583, 2.873, 5.646], [0.832, 9.074, 6.308], [7.195, 1.46, 10.018], [8.568, 6.41, 6.868], [2.287, 10.326, 9.529], [7.041, 9.083, 7.864], [3.903, 4.361, 7.944], [0.059, 7.596, 12.839], [1.005, 6.893, 7.981], [4.42, 4.039, 6.429], [9.868, 6.897, 5.979], [6.026, 7.61, 11.96], [6.067, 0.949, 11.086], [9.535, 0.22, 5.3], [8.294, 2.97, 7.929], [0.245, 1.93, 12.033], [4.759, 0.39, 10.279], [8.001, 0.454, 5.832], [0.483, 0.132, 6.034], [3.167, 1.306, 5.855], [6.786, 10.088, 5.095], [8.024, 4.979, 6.246], [1.705, 5.378, 10.954], [6.84, 1.466, 17.181], [9.096, 4.738, 11.341], [7.524, 7.674, 7.11], [7.779, 2.079, 5.654], [0.487, 0.898, 7.481], [6.959, 8.789, 9.475], [9.783, 4.822, 12.697], [7.997, 10.326, 7.362], [5.934, 3.531, 6.636], [3.774, 6.914, 6.066], [7.773, 2.872, 9.464], [1.453, 2.354, 11.068], [10.149, 10.016, 11.968], [7.532, 3.424, 6.578], [3.196, 9.6, 12.072], [3.947, 5.738, 8.817], [5.308, 9.598, 5.705], [4.627, 8.132, 5.354], [0.841, 7.464, 6.457], [4.285, 0.281, 5.288], [6.479, 3.829, 9.542], [6.715, 10.133, 11.758], [8.385, 8.143, 11.614], [10.332, 0.736, 13.061], [4.343, 5.45, 5.601], [10.374, 6.742, 9.141], [6.21, 5.057, 10.553], [8.968, 3.404, 10.418], [2.145, 6.376, 12.109], [1.792, 3.875, 11.369], [2.655, 5.746, 9.736], [7.698, 5.557, 11.023], [1.712, 0.873, 5.223], [1.4, 6.93, 13.434], [9.126, 0.278, 16.421], [3.789, 3.139, 22.899], [1.32, 8.513, 19.699], [1.17, 0.277, 13.95], [8.99, 8.385, 24.853], [2.864, 10.042, 17.232], [10.286, 3.134, 24.481], [2.375, 8.387, 23.38], [5.038, 3.135, 24.483], [6.51, 10.135, 23.091], [4.217, 10.045, 20.77], [5.035, 4.995, 20.549], [9.039, 6.634, 22.895], [8.637, 10.27, 20.769], [8.989, 1.387, 24.853], [10.286, 6.634, 24.481], [10.288, 10.134, 24.482], [7.624, 1.385, 23.378], [1.224, 5.118, 19.414], [5.182, 8.14, 20.405], [3.806, 3.219, 20.681], [9.059, 1.148, 13.942], [9.038, 10.133, 22.896], [3.741, 8.388, 24.857], [6.475, 8.716, 18.693], [9.492, 1.51, 19.525], [3.74, 4.891, 24.857], [2.374, 4.888, 23.382], [3.956, 6.677, 20.786], [1.298, 1.084, 17.487], [0.931, 4.885, 24.903], [3.74, 1.388, 24.856], [8.99, 4.886, 24.854], [1.261, 6.637, 23.092], [10.492, 6.914, 19.774], [9.04, 3.135, 22.895], [6.183, 8.384, 24.901], [0.221, 3.646, 17.936], [6.512, 3.134, 23.092], [6.797, 5.521, 16.613], [5.038, 10.134, 24.482], [9.989, 0.136, 18.089], [0.892, 9.181, 17.846], [6.182, 1.384, 24.904], [2.084, 3.146, 15.826], [1.261, 3.135, 23.094], [1.261, 10.137, 23.093], [7.625, 4.885, 23.378], [7.31, 6.689, 19.254], [2.373, 1.386, 23.382], [8.73, 6.52, 20.697], [2.664, 8.429, 21.325], [7.624, 8.385, 23.378], [6.188, 4.973, 18.829], [3.371, 3.79, 13.535], [5.13, 9.644, 17.202], [3.789, 10.136, 22.898], [5.037, 6.634, 24.482], [6.51, 6.634, 23.091], [3.79, 6.638, 22.897], [7.682, 4.826, 21.212], [2.525, 6.792, 19.381], [0.932, 8.385, 24.905], [3.876, 5.483, 15.778], [7.982, 7.16, 14.428], [8.756, 3.132, 20.534], [4.813, 6.427, 18.276], [2.503, 4.858, 21.165], [0.932, 1.384, 24.905], [0.038, 9.808, 20.409], [6.182, 4.884, 24.903], [7.994, 8.359, 21.276], [7.743, 1.493, 21.339], [3.238, 1.366, 21.153], [8.623, 3.028, 15.867], [8.053, 1.312, 15.529], [5.587, 1.968, 12.246], [2.244, 8.112, 14.144], [6.67, 0.383, 14.802], [2.586, 9.764, 13.728], [5.579, 4.74, 15.588], [5.867, 10.405, 19.785], [5.366, 8.364, 14.545], [9.345, 5.771, 16.732], [5.769, 3.238, 14.655], [2.466, 3.359, 19.093], [5.381, 2.125, 17.761], [5.423, 2.821, 19.438], [5.465, 9.824, 15.468], [3.746, 1.524, 17.475], [2.579, 4.536, 14.909], [10.177, 4.513, 20.562], [5.255, 3.858, 17.228], [9.143, 4.046, 17.171], [1.881, 2.732, 17.509], [1.938, 5.411, 17.465], [1.359, 5.705, 14.512], [5.76, 5.662, 14.04], [3.66, 10.324, 15.083], [7.38, 8.187, 16.92], [8.073, 3.947, 18.651], [6.375, 7.24, 13.664], [3.295, 6.491, 17.35], [3.024, 8.086, 16.817], [7.994, 6.781, 16.152], [3.024, 9.767, 19.192], [5.033, 3.435, 13.047], [8.311, 9.592, 18.899], [5.272, 4.58, 11.762]]}, "structure_after_r2SCAN": {"cell_angstrom": [10.5, 10.5, 30.0], "elements": "O Si O Si O O O O O O Si O Si O O O O Si O Si O O O Si O O Si O O O O Si Si Si O O Si O Si O O O O O O O Si Si Si O Si O Si Si O Si O O O O Si O Si Si O O O O O O Si O O Hf O O Hf Hf Hf Hf O Hf O O Hf O Hf Hf Hf Hf O Hf O O O Hf O O Hf Hf O O O O O O O O O O O Hf Hf O O O O O Hf O Hf Hf O Hf Hf O O O Hf O O O O O O O Hf O O O O O O O O O Ge O O O Ge Ge O O O O O Ge O Ge O Ge O O Ge Ge O O O O O O Ge Ge O Ge O Ge O O", "tags": "011100111010010010100100011001100000111000110001110100000111101111111011211212222112122221111221122112222122121211212221211211122221121111121211111111111111111111111111111111111111", "positions_angstrom": [[3.092, 1.121, 7.461], [9.949, 8.457, 11.617], [5.345, 6.036, 9.58], [6.97, 8.657, 11.08], [2.183, 6.984, 5.669], [3.866, 6.94, 7.71], [1.397, 2.212, 9.413], [10.386, 8.019, 10.082], [2.821, 1.496, 11.463], [9.058, 6.115, 8.379], [3.276, 0.122, 10.738], [5.565, 9.463, 7.302], [1.804, 0.98, 8.426], [0.15, 5.506, 10.253], [3.583, 2.873, 5.646], [0.832, 9.074, 6.308], [7.225, 1.397, 9.962], [8.568, 6.41, 6.868], [2.257, 10.3, 9.496], [7.041, 9.083, 7.864], [3.903, 4.361, 7.944], [0.052, 7.588, 12.83], [1.005, 6.893, 7.981], [4.42, 4.039, 6.429], [9.868, 6.897, 5.979], [6.039, 7.534, 11.835], [6.06, 0.91, 10.997], [9.535, 0.22, 5.3], [8.294, 2.97, 7.929], [0.302, 1.932, 11.967], [4.764, 0.371, 10.159], [8.001, 0.454, 5.832], [0.483, 0.132, 6.034], [3.167, 1.306, 5.855], [6.786, 10.088, 5.095], [8.024, 4.979, 6.246], [1.711, 5.366, 10.931], [6.997, 1.444, 16.968], [9.121, 4.697, 11.315], [7.524, 7.674, 7.11], [7.779, 2.079, 5.654], [0.487, 0.898, 7.481], [6.985, 8.779, 9.454], [9.829, 4.81, 12.656], [7.997, 10.326, 7.362], [5.934, 3.531, 6.636], [3.774, 6.914, 6.066], [7.788, 2.827, 9.455], [1.523, 2.354, 11.034], [10.249, 10.002, 11.863], [7.532, 3.424, 6.578], [3.244, 9.547, 11.964], [3.947, 5.738, 8.817], [5.308, 9.598, 5.705], [4.627, 8.132, 5.354], [0.841, 7.464, 6.457], [4.285, 0.281, 5.288], [6.499, 3.784, 9.523], [6.642, 10.094, 11.721], [8.389, 8.189, 11.627], [10.399, 0.716, 12.961], [4.343, 5.45, 5.601], [10.379, 6.708, 9.132], [6.229, 5.037, 10.495], [8.979, 3.351, 10.418], [2.137, 6.394, 12.061], [1.865, 3.87, 11.337], [2.658, 5.768, 9.724], [7.718, 5.514, 11.003], [1.712, 0.873, 5.223], [1.407, 6.926, 13.397], [9.254, 0.251, 16.202], [3.952, 3.088, 22.624], [1.46, 8.476, 19.448], [1.235, 0.267, 13.856], [9.153, 8.334, 24.579], [3.004, 9.999, 17.015], [10.45, 3.083, 24.207], [2.538, 8.336, 23.106], [5.202, 3.084, 24.208], [6.673, 10.084, 22.816], [4.376, 9.998, 20.513], [5.172, 4.927, 20.365], [9.202, 6.583, 22.621], [8.753, 10.226, 20.497], [9.152, 1.336, 24.578], [10.449, 6.583, 24.206], [10.451, 10.082, 24.208], [7.786, 1.334, 23.103], [1.341, 5.085, 19.177], [5.332, 8.099, 20.169], [3.938, 3.169, 20.43], [9.086, 1.109, 13.772], [9.202, 10.082, 22.621], [3.904, 8.336, 24.582], [6.622, 8.651, 18.458], [9.632, 1.45, 19.274], [3.903, 4.84, 24.583], [2.537, 4.837, 23.107], [4.103, 6.624, 20.493], [1.436, 1.026, 17.306], [1.094, 4.834, 24.629], [3.903, 1.337, 24.581], [9.153, 4.835, 24.579], [1.424, 6.586, 22.818], [10.636, 6.873, 19.526], [9.203, 3.084, 22.62], [6.346, 8.333, 24.627], [0.319, 3.591, 17.712], [6.675, 3.083, 22.818], [6.912, 5.458, 16.439], [5.201, 10.083, 24.208], [10.135, 0.059, 17.849], [1.042, 9.111, 17.594], [6.345, 1.333, 24.629], [2.192, 3.076, 15.643], [1.424, 3.084, 22.819], [1.424, 10.086, 22.819], [7.788, 4.834, 23.103], [7.46, 6.632, 19.009], [2.536, 1.335, 23.107], [8.879, 6.462, 20.438], [2.815, 8.364, 21.059], [7.786, 8.334, 23.104], [6.339, 4.901, 18.656], [3.406, 3.789, 13.423], [5.274, 9.593, 17.013], [3.952, 10.085, 22.623], [5.2, 6.583, 24.207], [6.673, 6.583, 22.816], [3.953, 6.586, 22.623], [7.81, 4.764, 20.927], [2.648, 6.751, 19.106], [1.095, 8.334, 24.631], [3.998, 5.449, 15.619], [8.067, 7.089, 14.227], [8.909, 3.069, 20.268], [4.924, 6.342, 18.144], [2.634, 4.832, 20.903], [1.095, 1.333, 24.631], [0.159, 9.762, 20.122], [6.345, 4.832, 24.629], [8.137, 8.304, 21.008], [7.886, 1.455, 21.076], [3.374, 1.314, 20.897], [8.713, 2.997, 15.615], [8.118, 1.263, 15.354], [5.588, 1.954, 12.122], [2.253, 8.119, 14.078], [6.761, 0.293, 14.621], [2.634, 9.74, 13.604], [5.681, 4.66, 15.441], [6.047, 10.361, 19.563], [5.426, 8.252, 14.409], [9.469, 5.719, 16.518], [5.804, 3.152, 14.518], [2.578, 3.308, 18.869], [5.516, 2.056, 17.56], [5.572, 2.738, 19.247], [5.565, 9.737, 15.274], [3.901, 1.448, 17.272], [2.644, 4.53, 14.811], [10.296, 4.491, 20.317], [5.372, 3.8, 17.072], [9.249, 3.992, 16.918], [1.95, 2.69, 17.312], [2.059, 5.347, 17.231], [1.408, 5.694, 14.458], [5.885, 5.554, 13.886], [3.775, 10.284, 14.896], [7.486, 8.121, 16.685], [8.204, 3.878, 18.408], [6.442, 7.149, 13.518], [3.422, 6.443, 17.172], [3.205, 8.039, 16.632], [8.103, 6.705, 15.943], [3.167, 9.714, 18.967], [5.051, 3.414, 12.933], [8.451, 9.522, 18.636], [5.228, 4.564, 11.647]]}, "run_times": ["melt and quench of 2 cells with the learned potential PET-MAD, 64 runs (180 atoms): 3,212 to 9,440 s each on 4 vCPUs (AMD EPYC, Intel Xeon).", "r²SCAN relaxation, 128 runs (180 atoms): 86 to 940 s each on 16 vCPUs (AMD EPYC, Intel Xeon).", "HSE06 single point, 4 runs (180 atoms): 495 to 1,134 s each on 16 vCPUs (AMD EPYC)."]}